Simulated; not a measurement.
{"formula": "CaGeP2", "space_group": "C2/c", "property": "electric field gradients and quadrupole couplings", "method": {"name": "r²SCAN", "program": "dft", "known_error": "In our tests on 74 crystals, 83 quadrupole couplings of various elements lay typically 10% from the measured ones, and within 25% four times in five, though small ones can be far off."}, "notes": ["The gradients are for atoms at rest. Vzz is the tensor's principal value of largest size. A coupling is the size of eQVzz/h, for the isotope's tabulated quadrupole moment Q (Stone, IAEA, INDC(NDS)-0833, 2021). A site's number counts its element's sites in the structure's order.", "The remaining notes are on the crystal's structure and ground state.", "The gap in r²SCAN is typically 20 to 30% too narrow, by our tests."], "caution": "Some of these results are doubtful; see the notes after them.", "structure": {"cell": {"a": 10.515, "b": 10.273, "c": 13.557, "beta": 100.88}, "sites": [["Ca", "8f", 0.0074, 0.1672, 0.3886], ["Ca", "8f", 0.2036, 0.4598, 0.1255], ["Ge", "8f", 0.1019, 0.1858, 0.6522], ["Ge", "8f", 0.1411, 0.4385, 0.8458], ["P", "4e", 0, 0.4101, 0.25], ["P", "4e", 0, 0.9465, 0.25], ["P", "8f", 0.0143, 0.3445, 0.9501], ["P", "8f", 0.1818, 0.0351, 0.5504], ["P", "8f", 0.241, 0.197, 0.2424]], "relaxed_in": "r²SCAN", "starting_structure": "a calculated one from the Alexandria database"}, "values": {"sites": {"Ca1": {"Vzz_1e21_V_per_m2": 1.2, "asymmetry": 0.58, "Vzz_axis": "at 66° to its shortest bond (to P)", "isotope": "43Ca", "quadrupole_coupling_size_MHz": 1.18, "highest_NQR_line_MHz": 0.245}, "Ca2": {"Vzz_1e21_V_per_m2": -0.96, "asymmetry": 1.0, "isotope": "43Ca", "quadrupole_coupling_size_MHz": 0.944, "highest_NQR_line_MHz": 0.181}, "Ge1": {"Vzz_1e21_V_per_m2": 1.41, "asymmetry": 0.49, "isotope": "73Ge", "quadrupole_coupling_size_MHz": 6.69, "highest_NQR_line_MHz": 1.09}, "Ge2": {"Vzz_1e21_V_per_m2": -1.75, "asymmetry": 0.67, "isotope": "73Ge", "quadrupole_coupling_size_MHz": 8.31, "highest_NQR_line_MHz": 1.33}, "P1": {"Vzz_1e21_V_per_m2": -9.63, "asymmetry": 0.52}, "P2": {"Vzz_1e21_V_per_m2": -7.13, "asymmetry": 0.67}, "P3": {"Vzz_1e21_V_per_m2": -10.0, "asymmetry": 0.39}, "P4": {"Vzz_1e21_V_per_m2": -8.8, "asymmetry": 0.64}, "P5": {"Vzz_1e21_V_per_m2": -8.42, "asymmetry": 0.77}}}, "ground_state": {"method": "r²SCAN", "program": "dft", "energy_above_hull_meV_per_atom": 75, "magnetic_order": "none"}, "notes_on_the_results": {"notes": ["Where the asymmetry is near 1, Vzz's sign and axis say little."]}, "run_times": {"this_property": ["r²SCAN single point with electric field gradients (32 atoms, 50 k-points): 15 s on 16 vCPUs (AMD EPYC)."]}}